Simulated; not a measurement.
{"formula": "HfMn", "space_group": "Fd-3m", "property": "relaxed structure and formation energy", "method": {"name": "r²SCAN", "program": "dft", "known_error": "On magnetic metals in our tests, it missed measured formation enthalpies by 0.08 eV per atom and volumes by 2% on average. Its competing phases and elements may have used any of our builds. Put on one zero, their energies agreed within 0.13 meV per atom in nine of ten, but about one magnetic run in fifty ended in another state."}, "notes": ["A learned potential took the relaxation's first steps, and DFT finished it. No distortion of lower symmetry was looked for, except any that an order of spins or orbitals brings, so the crystal may be unstable against one.", "The values with spin–orbit coupling rest on a further run, with no atom moved and the spins started along c. All the others leave it out.", "The hull is built from a list of measured and predicted phases of these elements, in the same method. Most of those were relaxed by a learned potential and then loosely by DFT, which in a few left the potential's cell as it was.", "In our tests the cohesive energies of 22 transition metals missed by 0.4 eV per atom on average, and a compound carries its elements' errors in proportion.", "The states at the Fermi level are averaged over about 0.1 eV.", "A label such as Mn1 counts that element's sites, in the structure's order.", "The formation energy is relative to hcp Hf and antiferromagnetic δ-Mn (lower in r²SCAN than its usual form).", "r²SCAN can give a metal moments that are too large, or that the real one lacks, and can choose the wrong order.", "r²SCAN's large moments on Mn made several metals' volumes over 5% too large in our tests."], "caution": "Some of these results are doubtful; see the notes after them.", "values": {"formation_energy_eV_per_atom": -0.131, "energy_above_hull_meV_per_atom": 13, "cohesive_energy_eV_per_atom": 4.93, "band_gap_eV": 0.0, "states_at_fermi_level_per_eV_per_atom": 0.72, "unenhanced_sommerfeld_coefficient_mJ_per_K2_per_mol_of_atoms": 1.69, "density_g_per_cm3": 11.03, "volume_Å3_per_atom": 17.56, "magnetic_order": "ferrimagnetic", "kind_of_order_is_decided_in_this_method": false, "net_moment_μB_per_formula_unit": 0.01, "formation_energy_with_spin_orbit_eV_per_atom": -0.136, "band_gap_with_spin_orbit_eV": 0.0, "states_at_fermi_level_with_spin_orbit_per_eV_per_atom": 0.71, "dimensions_of_bonding": 3, "is_polar": false, "nearest_neighbours_Å": {"Mn–Mn": 2.56, "Hf–Mn": 2.85}, "neighbours": {"Hf": "6 Mn (2 at 2.85 and 4 at 3.01 Å) and 8 Hf (4 at 3.12 and 4 at 3.26 Å)", "Mn1": "6 Mn at 2.56 Å and 6 Hf at 3.01 Å [icosahedron]", "Mn2": "6 Mn (3 at 2.56 and 3 at 2.74 Å) and 6 Hf (3 at 2.85 and 3 at 3.01 Å) [icosahedron]"}, "lowest_mixture_of_other_formulas": [{"formula": "HfMn2", "space_group": "P6_3/mmc", "share_of_atoms": 0.75, "formation_energy_eV_per_atom": -0.192, "structure_is_from": "the Materials Project"}, {"formula": "Hf", "share_of_atoms": 0.25}], "energy_above_that_mixture_meV_per_atom": 13}, "structure": {"origin_choice": 2, "cell": {"a": 11.902}, "sites": [["Hf", "48f", 0.4314, 0.125, 0.125], ["Mn", "16c", 0, 0, 0], ["Mn", "32e", 0.2065, 0.2065, 0.2065]], "relaxed_in": "r²SCAN", "before_relaxation": {"source": "a calculated one from the Materials Project", "space_group": "Fd-3m", "origin_choice": 2, "cell": {"a": 11.627}, "sites": [["Hf", "48f", 0.4273, 0.125, 0.125], ["Mn", "16c", 0, 0, 0], ["Mn", "32e", 0.2022, 0.2022, 0.2022]]}}, "notes_on_the_results": {"notes": ["Learned potentials relaxed some other structures of this formula and put them higher, and DFT didn't calculate them. The nearest are in space groups Pm-3m and Cmcm, and are estimated to lie about 80 and 140 meV per atom higher.", "The relaxed crystal is itself among the listed phases, one from the Materials Project, and the Materials Project or the COD lists a sample in its space group.", "The magnetic order is undecided, since the lowest states are too close to rank with confidence.", "In its magnetic order, a distortion strains the crystal by up to 0.6% and shifts atoms by up to 0.08 Å, which is averaged out in the structure that is given."]}, "run_times": {"relaxation_and_ground_state": ["The learned potential PET-OMat, first guess at the structure, which DFT may not use (24 atoms): 8 s on 4 vCPUs (AMD EPYC).", "r²SCAN single point, with its SCF unconverged, 2 runs (24 atoms, spin-polarised): 5.1 min (3×3×3 k-mesh) and 14 min (5×5×5 k-mesh, light settings) on 4 vCPUs (Intel Xeon).", "r²SCAN single point (24 atoms, 3×3×3 k-mesh, spin-polarised): 3.2 min on 16 vCPUs (AMD EPYC).", "r²SCAN single point (24 atoms, 5×5×5 k-mesh, spin-polarised, light settings): 63 s on 4 vCPUs (AMD EPYC 9R45).", "r²SCAN single point (24 atoms, 5×5×5 k-mesh, spin-polarised, light settings): 6.7 min on 32 vCPUs (Intel Xeon).", "r²SCAN relaxation, 3 runs (24 atoms, 5×5×5 k-mesh, spin-polarised): from 2.5 min (6 steps) to 10 min (7 steps) on 4 vCPUs, summing to 16 min.", "r²SCAN relaxation (24 atoms, 5×5×5 k-mesh, spin-polarised, 6 steps): 89 s on 16 vCPUs (Intel Xeon).", "r²SCAN single point, 28 runs (24 atoms, spin-polarised): from 34 s to 10 min (both of those: 5×5×5 k-mesh, light settings) on 4 vCPUs, summing to 86 min.", "r²SCAN single point, 4 runs (spin-polarised): from 14 s (24 atoms, 108 k-points, light settings) to 2.6 min (48 atoms, 108 k-points) on 16 vCPUs (AMD EPYC), summing to 6.0 min.", "r²SCAN relaxation (48 atoms, 64 k-points, spin-polarised, 6 steps): 5.8 min on 16 vCPUs (AMD EPYC).", "r²SCAN single point with band energies (24 atoms, 6×6×6 k-mesh, bands at 65 k-points, spin-polarised): 2.6 min on 4 vCPUs (AMD EPYC 9R45).", "r²SCAN single point with density of states (24 atoms, 4×4×4 k-mesh, 8×8×8 k-mesh for the density of states, spin-polarised): 67 s on 16 vCPUs (Intel Xeon).", "r²SCAN+SOC single point with density of states (24 atoms, 4×4×4 k-mesh, 8×8×8 k-mesh for the density of states): 1.7 min on one H100 GPU.", "Together these used 17 vCPU-hours and 1.7 min of an H100."]}}